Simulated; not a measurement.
{"subject": "Diffusion of one Ga adatom on bare AlN(10-10)", "series": ["Adatoms on bare AlN(10-10), in which the adatom changes", "Ga adatoms on bare faces of compounds and semiconductors, in which the substrate changes"], "substrate": "The cell has Al₄₈N₄₈ and one adatom, in 10.56 × 9.95 Å at 118°, and is 24.4 Å high. The slab was cut from the bulk crystal, with 4 bilayers and a bare, relaxed back. The lowest 2 are held. Its lattice constants are r²SCAN+rVV10's. The clean slab was relaxed in each semilocal method, also from one random shake, which found nothing lower by over 0.02 eV.", "method": {"r²SCAN+rVV10": "Plane-wave PAW in the DFT code, with a cutoff of 510 eV (the middle of a smooth one), 2 × 2 k-points centred on Γ, Gaussian smearing of 0.01 eV extrapolated to zero, and a dipole correction. Spin is collinear, with a free moment. Each site and saddle is converged to 0.03 eV/Å on DFT's own forces, and each saddle's DFT curvature along its path is negative or nearly zero, unless a doubt says otherwise. Forces had an SCF tolerance of 1e-6 eV an atom, which is looser than the default. Each energy had the default, and the program's search for lower electronic states.", "rev-vdW-DF2": "Converged in the same way in the same cell, with a cutoff of 510 eV. Its points began at r²SCAN+rVV10's, and it had no search of its own for other sites or paths.", "PBEsol": "Converged in the same way in the same cell, with a cutoff of 510 eV. Its points began at r²SCAN+rVV10's, and it had no search of its own for other sites or paths.", "HSE06+D3(BJ)": "Single points on r²SCAN+rVV10's structures, at 510 eV, with the search for lower electronic states. D3 has its published weights, under which its coefficients can jump along a path, so the barriers are HSE06's without it. Only each route's highest saddle was repeated.", "search": "The learned potential PET-MAD-S v1.6.0 and then PET-OMat-S v1.0.0, corrected to this case's 69 r²SCAN+rVV10 points, proposed the structures. From 14 unlike places it found 2 sites and traced 4 paths between sites. Exchange with the surface's atoms isn't covered. Every energy here is DFT's, but which sites a saddle joins, and the stability of each point in other directions, rest on that corrected potential. One more round let routes stop at minima beneath the surface that lie above the lowest site, and gave no clearly lower route on the corrected potential.", "left_out": "The energies have no zero-point or thermal part, and no spin–orbit coupling. The cell is neutral, and the surface has no defects but those named."}, "known_errors": ["Against 87 measured barriers on flat faces, mostly of metals, r²SCAN+rVV10's median error is 26% (0.08 eV), more often too high than too low, which misses our mark of 20%. Between cases that share an adatom or a substrate and differ by over 0.1 eV, it has the right order in 169 of 186 pairs, with a mean error of 47% of the mean difference. The measurements have errors too, and those of different laboratories sometimes differ severalfold. Only 9 of them aren't on metals (Ge(001), Si(001), TiO2(110), graphene), and there the median error is 31% (0.09 eV), or 26% in PBEsol.", "Against 26 measured adsorption energies of metal atoms, nearly all on metals, r²SCAN+rVV10's median error is 26% (0.53 eV; always guessing the measured median gives 15%), and it binds too strongly in 21. That misses our mark of 10%.", "A harder search from other starts, begun on another potential, was made for 19 random cases of this sort (4 slower ones, on the less symmetric faces above all, had not ended, and may do worse). It changed 1 of 18 barriers by over 0.03 eV (+0.12 eV), and 3 more had a value in only one of the searches. Rearranged structures are only met by chance, and it met one over 0.1 eV below the usual search's lowest in 4 of those cases. In one its lowest site was 0.1 eV (3%) lower.", "Thicker or wider slabs of this sort weren't tried with an adatom."], "meanings": "An adsorption energy is from the clean slab and the free atom, and is negative where the atom binds. A barrier for hopping is the highest saddle on the lowest route that was found from the adatom's lowest site to a copy of it, less that site's energy. A structure counts as rearranged, and not as a site, if an atom of the slab has left its place, or if the adatom lies over 2 Å below where it would touch the slab from above (by covalent radii).", "doubts": ["Some of these results are doubtful; see the notes after them."], "energies_eV": {"barrier for hopping, in the easiest direction": {"r²SCAN+rVV10": 0.203, "rev-vdW-DF2": 0.153, "PBEsol": 0.11, "HSE06": 0.244}, "adsorption energy": {"r²SCAN+rVV10": -2.382, "rev-vdW-DF2": -2.16, "PBEsol": -2.29, "HSE06+D3(BJ)": -2.386}}, "not_found": ["r²SCAN+rVV10 has no barrier for hopping in any other direction, as it didn't converge on a saddle at the top of the path."], "agreement_between_methods": ["The barrier for hopping spans 0.134 eV among these 4 methods, or 75% of their mean size.", "The adsorption energy spans 0.226 eV among these 4 methods, or 10% of their mean size.", "They agree on the sign of each energy that more than one of them gives."], "rates_per_second": {"about": "At 25, 100, 250 and 400 °C, for crossing one copy of that saddle from the site that its barrier counts from, by transition-state theory with no tunnelling or recrossing. Every method takes r²SCAN+rVV10's prefactors, which treat the adatom alone, on a held slab, as a quantum harmonic oscillator. The prefactors haven't been checked against measurements, and an error of 0.1 eV in a barrier changes a rate 49-fold at 25 °C and 5.6-fold at 400 °C.", "hopping, in the easiest direction": {"prefactor": "2.1e12, 2.1e12, 2.1e12, 2.1e12 (from vibrations of 1.5, 2.5 and 4.9 THz at the site, and 2.1 and 4.2 THz across the saddle)", "note": "The barrier is under 3 kT from 250 °C in PBEsol, and from 400 °C in rev-vdW-DF2. The motion is then no longer by separate hops, and the rate is only a scale.", "r²SCAN+rVV10": "7.9e8, 3.8e9, 2.3e10, 6.4e10", "rev-vdW-DF2": "5.5e9, 1.8e10, 7.1e10, 1.5e11", "PBEsol": "2.9e10, 6.9e10, 1.8e11, 3.2e11", "HSE06": "1.6e8, 1.1e9, 9.4e9, 3.1e10", "fastest_over_slowest": "1.8e2, 65, 20, 10"}}, "routes_in_r²SCAN+rVV10": {"barrier for hopping, in the easiest direction": "The route runs along [1-210]. On the corrected potential the route has 1 move, of 3.1 Å, and advances by (-2.7, -1.5) Å."}, "sites_and_saddles_in_r²SCAN+rVV10": {"lowest site": {"nearest_neighbours_A": "1 N at 2.07, 1 Al at 2.85, 2 Al at 3.12", "height_over_the_clean_slab's_outermost_atom_A": 1.86, "most_displaced_atom_of_the_slab": "Al, by 0.26 Å", "adatom's_Bader_charge_e": 0.19, "adatom's_Hirshfeld_moment_muB": 0.48, "cell's_moment_muB": 1.0, "highest_filled_and_lowest_empty_level_at_the_sampled_k_points_from_the_vacuum_eV": {"r²SCAN+rVV10": [-4.3, -2.99], "HSE06+D3(BJ)": [-4.42, -2.72]}, "atoms_around_the_adatom_A": "Ga 0.00 0.00 0.00; N 0.46 -0.86 -1.83; Al -1.04 1.95 -1.80; Al 1.56 0.43 -2.67; Al -1.23 -1.05 -2.67; Al 1.30 -2.44 -2.05; N 0.64 2.07 -2.70; N -2.08 0.62 -2.70; N 3.18 0.61 -1.85; N -2.27 -2.30 -1.85"}, "saddle of the hop in the easiest direction": {"energy_over_the_lowest_site_eV": 0.203, "nearest_neighbours_A": "2 N at 2.35, 1 Al at 2.82, 2 Al at 2.96", "height_over_the_clean_slab's_outermost_atom_A": 1.82, "most_displaced_atom_of_the_slab": "Al, by 0.15 Å", "adatom's_Bader_charge_e": 0.23, "adatom's_Hirshfeld_moment_muB": 0.36, "cell's_moment_muB": 1.0, "highest_filled_and_lowest_empty_level_at_the_sampled_k_points_from_the_vacuum_eV": {"r²SCAN+rVV10": [-4.37, -3.17], "HSE06+D3(BJ)": [-4.41, -2.96]}, "adatom's_rough_share_of_the_motion_along_the_path": 0.87, "atoms_around_the_adatom_A": "Ga 0.00 0.00 0.00; N -1.36 -0.61 -1.82; N 1.27 0.79 -1.82; Al -0.33 0.62 -2.73; Al -0.50 -2.21 -1.90; Al 2.12 -0.81 -1.90; N 1.13 -2.12 -2.75; N -1.22 2.28 -2.69; Al -3.04 -0.85 -2.57; Al 2.40 2.05 -2.57; Al -2.93 2.21 -2.02; Al -0.21 3.67 -2.02"}}, "clean_surface": {"band_edges_on_a_Γ_centred_2x2_mesh_from_the_vacuum_eV": {"r²SCAN+rVV10": [-5.83, -2.68], "HSE06+D3(BJ)": [-6.3, -2.43]}, "the_same_at_the_k_points_of_the_adatom's_runs,_which_can_miss_the_edges": {"r²SCAN+rVV10": [-5.83, -2.68], "HSE06+D3(BJ)": [-6.3, -2.43]}}, "free_atom": {"moment_muB": {"r²SCAN+rVV10": 1.0, "rev-vdW-DF2": 1.0, "PBEsol": 1.0, "HSE06+D3(BJ)": 1.0}}, "notes_on_the_results": {"doubts": ["For the lowest site, the program warned in HSE06+D3(BJ) that D3's coefficients switch near this geometry, which affects the adsorption energy."]}, "run_times": ["r²SCAN+rVV10 relaxation of a clean slab (96 atoms): 56 s on 16 vCPUs (AMD EPYC).", "search for sites and paths on the learned potential PET-MAD-S v1.6.0 (97 atoms): 112 s on 8 vCPUs (Intel Xeon).", "r²SCAN+rVV10 single points that steer the search in the DFT code, 10 runs (97 atoms): 10 to 19 s each on one H100.", "search for sites and paths on the learned potential PET-OMat-S v1.0.0, corrected to the DFT points so far, 6 runs (97 atoms): 149 to 1,105 s each on 8 vCPUs (AMD EPYC).", "r²SCAN+rVV10 points that settle a minimum, and its search for lower states, in the DFT code (97 atoms): 35 s on one H100.", "r²SCAN+rVV10 points that settle a saddle, and its search for lower states, in the DFT code, 6 runs (97 atoms): 37 to 138 s each on one H100.", "r²SCAN+rVV10 single point of a clean slab, with the search for lower states, in the DFT code (96 atoms): 42 s on 16 vCPUs (AMD EPYC).", "r²SCAN+rVV10 states of a free atom in the DFT code (1 atoms): 92 s on 8 vCPUs (AMD EPYC).", "r²SCAN+rVV10 single point of a clean slab, for its band edges, in the DFT code (96 atoms): 10 s on one H200.", "r²SCAN+rVV10 single points for the adatom's vibrations in the DFT code, 2 runs (97 atoms): 20 to 27 s each on one H100.", "rev-vdW-DF2 relaxation of a clean slab, 2 runs (96 atoms): 24 to 69 s each on 16 vCPUs (AMD EPYC).", "rev-vdW-DF2 single point of a clean slab, with the search for lower states, in the DFT code (96 atoms): 47 s on 16 vCPUs (AMD EPYC).", "rev-vdW-DF2 states of a free atom in the DFT code (1 atoms): 200 s on 8 vCPUs (AMD EPYC).", "rev-vdW-DF2 points that settle a minimum, and its search for lower states, in the DFT code (97 atoms): 25 s on one H100.", "rev-vdW-DF2 points that settle a saddle, and its search for lower states, in the DFT code, 2 runs (97 atoms): 34 to 38 s each on one H100.", "PBEsol relaxation of a clean slab, 2 runs (96 atoms): 17 to 50 s each on 16 vCPUs (AMD EPYC).", "PBEsol single point of a clean slab, with the search for lower states, in the DFT code (96 atoms): 44 s on 16 vCPUs (AMD EPYC).", "PBEsol states of a free atom in the DFT code (1 atoms): 43 s on 8 vCPUs (AMD EPYC).", "PBEsol points that settle a minimum, and its search for lower states, in the DFT code (97 atoms): 24 s on one H100.", "PBEsol points that settle a saddle, and its search for lower states, in the DFT code, 2 runs (97 atoms): 49 to 132 s each on one H100.", "HSE06+D3(BJ) single point of a clean slab, with the search for lower states, in the DFT code (96 atoms): 28 s on one H100.", "HSE06+D3(BJ) states of a free atom in the DFT code (1 atoms): 113 s on 8 vCPUs (AMD EPYC).", "HSE06+D3(BJ) single point of a clean slab, for its band edges, in the DFT code (96 atoms): 8 s on one H100.", "HSE06+D3(BJ) single points, with the search for lower states, in the DFT code (97 atoms): 55 s on one H100."]}